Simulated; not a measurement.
{"formula": "BaLa4S5", "space_group": "C2/m", "property": "electric field gradients and quadrupole couplings", "method": {"name": "r²SCAN+rVV10", "program": "dft", "known_error": "In our tests on 74 crystals, 83 quadrupole couplings of various elements lay typically 10% from the measured ones, and within 25% four times in five, though small ones can be far off."}, "notes": ["The gradients are for atoms at rest. Vzz is the tensor's principal value of largest size. A coupling is the size of eQVzz/h, for the isotope's tabulated quadrupole moment Q (Stone, IAEA, INDC(NDS)-0833, 2021). A site's number counts its element's sites in the structure's order."], "caution": "Some of these results are doubtful; see the notes after them.", "structure": {"cell": {"a": 13.989, "b": 4.2, "c": 10.322, "beta": 119.55}, "sites": [["Ba", "2a", 0, 0, 0], ["La", "4i", 0.1999, 0, 0.7911], ["La", "4i", 0.4033, 0, 0.5993], ["S", "2c", 0, 0, 0.5], ["S", "4i", 0.2027, 0, 0.3107], ["S", "4i", 0.39, 0, 0.1041]], "relaxed_in": "r²SCAN+rVV10", "starting_structure": "a calculated one from the Alexandria database"}, "values": {"sites": {"Ba": {"Vzz_1e21_V_per_m2": 3.16, "asymmetry": 0.27, "isotope": "137Ba", "quadrupole_coupling_size_MHz": 18.0, "highest_NQR_line_MHz": 9.11}, "La1": {"Vzz_1e21_V_per_m2": 2.71, "asymmetry": 0.29, "Vzz_axis": "at 76° to its shortest bond (to S)", "isotope": "139La", "quadrupole_coupling_size_MHz": 13.5, "highest_NQR_line_MHz": 2.87}, "La2": {"Vzz_1e21_V_per_m2": -1.75, "asymmetry": 0.76, "Vzz_axis": "at 32° to its shortest bond (to S)", "isotope": "139La", "quadrupole_coupling_size_MHz": 8.7, "highest_NQR_line_MHz": 1.75}, "S1": {"Vzz_1e21_V_per_m2": -0.11, "asymmetry": 0.7, "isotope": "33S", "quadrupole_coupling_size_MHz": 0.18, "highest_NQR_line_MHz": 0.097}, "S2": {"Vzz_1e21_V_per_m2": -1.05, "asymmetry": 0.27, "isotope": "33S", "quadrupole_coupling_size_MHz": 1.76, "highest_NQR_line_MHz": 0.888}, "S3": {"Vzz_1e21_V_per_m2": 1.21, "asymmetry": 0.09, "isotope": "33S", "quadrupole_coupling_size_MHz": 2.03, "highest_NQR_line_MHz": 1.02}}}, "ground_state": {"method": "r²SCAN+rVV10", "program": "dft", "energy_above_hull_meV_per_atom": 27, "magnetic_order": "none"}, "notes_on_the_results": {"notes": ["At Ba, S1, S2 and S3, a coarser mesh of k-points may change the gradient by up to a quarter, or by 0.04 × 10²¹ V/m² where it is small."]}, "run_times": {"this_property": ["r²SCAN+rVV10 single point with electric field gradients, 2 runs (10 atoms): 23 s (735 k-points) and 41 s (1,600 k-points) on 16 vCPUs (AMD EPYC)."]}}